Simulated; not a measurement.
{"formula": "C6H6AgNO3S", "space_group": "P2_1/c", "property": "band gap", "method": {"name": "HSE06, without phonons or spin–orbit coupling, but for the values that name the coupling", "program": "dft", "known_error": "In our tests on crystals other than halides to which it gave 4 to 6 eV, HSE06 missed 14 measured band gaps by 0.4 eV on average, nearly always too narrow, and 28 edges of absorption by as much, either way."}, "notes": ["Coordinates of k are in the reciprocal axes of the conventional cell."], "structure": {"cell": {"a": 9.104, "b": 8.778, "c": 9.383, "beta": 100.9}, "sites": [["Ag", "4e", 0.0398, 0.2173, 0.1153], ["C", "4e", 0.3257, 0.093, 0.6258], ["C", "4e", 0.3716, 0.615, 0.7571], ["C", "4e", 0.3812, 0.0334, 0.7633], ["C", "4e", 0.4224, 0.1648, 0.5476], ["C", "4e", 0.4265, 0.676, 0.8941], ["C", "4e", 0.4674, 0.5433, 0.6793], ["O", "4e", 0.1067, 0.5046, 0.7608], ["O", "4e", 0.1247, 0.7263, 0.2069], ["O", "4e", 0.1652, 0.5822, 0.5285], ["N", "4e", 0.1712, 0.0803, 0.5673], ["H", "4e", 0.127, -0.0101, 0.613], ["H", "4e", 0.1519, 0.0657, 0.4573], ["H", "4e", 0.3053, 0.522, 0.3231], ["H", "4e", 0.3513, 0.7319, 0.9546], ["H", "4e", 0.3789, 0.2103, 0.4403], ["H", "4e", 0.4221, 0.4945, 0.5744], ["S", "4e", 0.1792, 0.6202, 0.6827]], "relaxed_in": "r²SCAN+rVV10", "starting_structure": "a measured one from the Crystallography Open Database"}, "values": {"band_gap_eV": 4.22, "gap_type": "indirect, but nearly direct", "valence_top_at": "Γ", "conduction_bottom_at": "zone-boundary point k = (0.5, 0, 0)", "least_direct_gap_eV": 4.24, "least_direct_gap_at": "Γ", "band_gap_with_spin_orbit_eV": 4.2}, "ground_state": {"method": "r²SCAN+rVV10", "program": "dft", "energy_above_hull_meV_per_atom": 235, "band_gap_eV": 3.32, "magnetic_order": "none"}, "notes_on_the_results": {"notes": ["The gap with spin–orbit coupling is HSE06's, less the 0.02 eV that the coupling takes from the gap in r²SCAN on this structure."]}, "run_times": {"this_property": ["HSE06 single point with band energies (72 atoms, 8 k-points, bands at 5 k-points): 34 s on 32 vCPUs (AMD EPYC).", "r²SCAN single point, 2 runs (72 atoms): 11 s (18 k-points) and 20 s (60 k-points) on 16 vCPUs (AMD EPYC).", "r²SCAN single point with band energies, 4 runs (72 atoms, 18 k-points): from 20 s (bands at 23 k-points) to 28 s (bands at 47 k-points) on 16 vCPUs (AMD EPYC), summing to 95 s.", "r²SCAN+SOC single point with band energies (72 atoms, 18 k-points, with a search for the band edges over many further k-points): 44 s on 16 vCPUs (AMD EPYC).", "Together these used 63 vCPU-minutes.", "Of these, the runs added for a study of the band edges with spin–orbit coupling (methods run: r²SCAN, r²SCAN+SOC) used 45 vCPU-minutes.", "A calculation may also rest on runs that weren't added for it."]}}